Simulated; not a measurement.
{"step": "MoO* → Mo* + O*", "covered_by": "C*, 8 in the cell, or 7.1 a nm²", "face": "Mo(110)", "about": "Part of a network of reactions for the thermal atomic layer deposition of Mo on itself. The slab was cut from the crystal at rev-vdW-DF2's lattice (a = 3.149 Å), and is 6.7 Å thick, with its lowest 50% of atoms held. In rev-vdW-DF2's tests of this slab with Cl, CO and an adatom, a finer k-mesh than the energies' moved an energy of adsorption by up to 0.03 eV (1.5%), a wider cell (where the site was the same) by 0.02 eV (0.8%), and more held layers by 0.02 eV (0.9%), where the percentages are of those energies' mean size. ", "method": "Plane-wave PAW DFT in our DFT code. rev-vdW-DF2 made the structures and vibrations, from starts that learned potentials proposed, and r²SCAN+rVV10, optB88-vdW and RPBE are single points on those structures. optB88-vdW is close kin to rev-vdW-DF2, so their agreement shows little. RPBE has no dispersion, so it binds large fragments too weakly, to the slab and to each other. A star marks what is adsorbed. Energies are electronic, with no zero-point energy unless they say so. PET-MAD ran with D3 dispersion. The slab is Mo64, with its lowest 32 atoms held, in a cell of 1.12 nm² by 22.5 Å, with a dipole correction. Its k-mesh is 2×2 shifted for structures and 3×3 for energies, which are extrapolated from a Gaussian smearing of 0.2 eV. Each energy had a search for lower electronic states. rev-vdW-DF2's also tested for a magnet, and the other methods have spin only where it found one. In a bond or a structure the slab's atoms are marked (s) and the layer's (l), and z is from the slab's highest atom under the layer alone. Atoms count as bonded within 1.22 times the sum of their covalent radii plus 0.1 Å, and hollows of different stacking aren't told apart. Wavenumbers are with the slab held still, so by the reduced mass the stretch of a bond to one of its atoms is too low, by up to about half where that atom is much the lighter. The layer is held still too, so the stretch of a heavy atom's bond to one of its light atoms can be several times too low. The layer's copies are spectators, and whatever the equation names is added to them. Every structure has that same count, which stay whole on the slab but are arranged anew, and its energy is taken against the layer alone, as its own search arranged it, which needn't be the lowest way. What is added can squeeze the spectators into the rest of a small cell, which can cost more than on a wide face at this coverage. Only a metal atom that is added, bare or in a complex, may bond to spectators, and not if one of its ligands is their like. Any other bond to one counts as another species, and so as another step. Whether such a layer would form, or last at a process's temperature, isn't tested here. Each reactant and product is at its lowest found, in a cell of its own with the whole layer.", "the_layer_alone_in_rev-vdW-DF2": {"copies_by_their_bonds": {"C to 4 Mo": 4, "C to 5 Mo": 3, "C to 3 Mo": 1}, "it_rebuilds_the_face": "It moves atoms of the slab by up to about 1.6 Å."}, "search": "The learned potential PET-MAD began 18 scans and 40 guesses with the bonds half made, tried tops in 80 further arrangements of the spectators, and refined the lowest. Another search began from a low pose of MoO* that DFT had relaxed. DFT tried only the lowest few paths, and a lower one may exist. Moves between sites, of the spectators too, are taken to be faster than the step.", "known_errors": ["Against 15 barriers of small molecules on Ru, Rh, Ir and NiAl, derived from measurements (three are those of functionals that match molecular beams, one of them RPBE), the mean absolute error was 0.41 eV (46% of the mean size) in rev-vdW-DF2, 0.50 (55%) in r²SCAN+rVV10, 0.35 (39%) in optB88-vdW and 0.16 (18%) in RPBE. On average rev-vdW-DF2 put the 7 from the gas 0.56 eV (77%) too low, the 5 splittings on the surface 0.29 eV (31%) too low and the 3 recombinations 0.28 eV (22%) too high. In rev-vdW-DF2, 29 differences between them of over 0.2 eV (0.87 on average) were 58% off, and 86% had the right sign. So rev-vdW-DF2 missed our pass mark (0.2 eV and 25%, with differences under 50% off and 85% right in sign). RPBE met it. Trends between faces are barely tested. No measured case had a halogen, a precursor or a large ligand, or was on Mo or a silicide.", "In all 26 whole reactions that were checked against tabulated enthalpies (of metal halides, carbonyls and RuO₄), all four methods put the way from the gaseous precursor to the film too far uphill, by a mean 1.6 to 1.9 eV a molecule (47% to 57% of the mean size). Their spread doesn't show this error, and how it's shared among the steps is unknown.", "That check is of clean faces. Among spectators only two values were checked, water's binding among O on Ru and CO's barrier to burning among O on Rh (with 0.44 of a layer, against the measured 0.5), and the mean absolute error was 0.18 eV (20% of the mean size) in rev-vdW-DF2, 0.33 (37%) in r²SCAN+rVV10, 0.18 (21%) in optB88-vdW and 0.27 (30%) in RPBE. These are too few for a pass.", "A lower arrangement may exist. A fragment that is no step's reactant has seldom had such a start.", "Of 161 random states and tops on covered faces, a search twice as long from another seed found one lower by over 0.1 eV for 29 (18%), by 1.12 eV at most, and only a higher one for 25. It found one for 1 of the 2 that had none.", "In 14 random cases with no spin in the narrower cells, VASP's r²SCAN+rVV10 gave the saddles' heights over their two ends within 0.008 eV of this program's on average (1.0% of their mean size), and 0.04 eV at worst."], "outcome": "On the lowest proposed path DFT couldn't converge this step's saddle, so the barrier is only an estimate, which may be too high or too low. The top is no stationary point: DFT relaxed it with its reacting coordinates held where PET-MAD's path was highest, and with springs on any other bond within the adsorbate that was about to part. ", "top_above_the_reactants_eV": {"clean": {"rev-vdW-DF2": 0.19, "r²SCAN+rVV10": 0.21, "optB88-vdW": 0.16, "RPBE": 0.13}}, "top_above_the_products_eV": {"clean": {"rev-vdW-DF2": 0.65, "r²SCAN+rVV10": 0.66, "optB88-vdW": 0.64, "RPBE": 0.65}}, "reaction_energy_eV": {"covered": {"r²SCAN+rVV10": -0.18, "optB88-vdW": -0.04, "RPBE": -0.09, "signs": "too near zero to tell"}, "clean": {"rev-vdW-DF2": -0.46, "r²SCAN+rVV10": -0.45, "optB88-vdW": -0.48, "RPBE": -0.53}}, "in_rev-vdW-DF2": {"apart": {"MoO*": "Mo to 4 Mo; O to 2 Mo; Mo to a spectator's C (×2)", "Mo*": "Mo to 5 Mo; Mo to a spectator's C (×3)", "O*": "O to 3 Mo"}, "at_the_top": {"bonds_to_the_slab_Å": {"Mo1–Mo(s)": [2.59, 2.75, 2.82, 3.11], "O2–Mo(s)": [2.03, 2.12, 2.42]}, "own_bonds_Å": {"Mo1–O2": 2.44}, "bader_charge_e": -0.15, "bader_charges_e": {"Mo1": 0.96, "O2": -1.1}, "work_function_eV": {"the_layer_alone": 5.01, "with_it": 4.36}, "wavenumbers_cm-1": "211i 144 231 279 322 474", "to_the_nearest_spectators_Å": ["Mo1–C(l) 1.91", "Mo1–C(l) 1.95", "Mo1–C(l) 3.71"]}}, "notes_on_the_results": {"doubts": ["MoO*, with the layer, moves an atom of the slab by about 1.66 Å, so it doesn't simply lie on the face as that was cut.", "Mo*, with the layer, moves an atom of the slab by about 2.09 Å, so it doesn't simply lie on the face as that was cut.", "O*, with the layer, moves an atom of the slab by about 1.77 Å, so it doesn't simply lie on the face as that was cut.", "The top, with the layer, moves an atom of the slab by about 1.7 Å, so it doesn't simply lie on the face as that was cut.", "Another path has a saddle in rev-vdW-DF2, at +1.46 eV from this top."]}, "run_times": ["a search for a fragment's layers with the learned potential PET-MAD (82 atoms): 2,179 s on 16 vCPUs (AMD EPYC).", "anneals by molecular dynamics, and relaxations with a learned potential, and not DFT (72 atoms): 104 s on one shared H100.", "relaxations with a learned potential, and not DFT (72 atoms): 1 s on one shared H100.", "rev-vdW-DF2 relaxation of a slab in our DFT code, 5 runs (72 atoms): 50 to 189 s each on 16 vCPUs (AMD EPYC, Intel Xeon).", "rev-vdW-DF2 single point on a slab in our DFT code, with a search for lower electronic states, 3 runs (72 to 74 atoms): 27 to 873 s each on 16 vCPUs (AMD EPYC, Intel Xeon).", "a search for a fragment's poses with the learned potential PET-MAD (66 atoms): 98 s on 16 vCPUs (AMD EPYC).", "a search for a step's saddles with the learned potential PET-MAD, 3 runs (66 to 74 atoms): 265 to 1,764 s each on 16 vCPUs (AMD EPYC, Intel Xeon).", "a search for a fragment's poses among spectators with the learned potential PET-MAD (74 atoms): 562 s on 16 vCPUs (AMD EPYC).", "rev-vdW-DF2 search for a saddle and its ends in our DFT code, with the learned potential PET-MAD choosing the steps, 2 runs (74 atoms): 1,024 to 1,353 s each on 16 vCPUs (AMD EPYC).", "r²SCAN+rVV10 single point on a slab in our DFT code, with a search for lower electronic states, 2 runs (72 to 74 atoms): 113 to 182 s each on 16 vCPUs (AMD EPYC, Intel Xeon).", "optB88-vdW single point on a slab in our DFT code, with a search for lower electronic states, 2 runs (72 to 74 atoms): 35 to 144 s each on 16 vCPUs (AMD EPYC, Intel Xeon).", "RPBE single point on a slab in our DFT code, with a search for lower electronic states, 2 runs (72 to 74 atoms): 35 to 80 s each on 16 vCPUs (AMD EPYC, Intel Xeon).", "rev-vdW-DF2 force constants of an adsorbate by finite differences in our DFT code (74 atoms): 698 s on 16 vCPUs (Intel Xeon)."]}